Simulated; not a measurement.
{"formula": "Eu3Pd2", "space_group": "R-3", "property": "magnetic ordering temperature, exchange couplings and magnons", "method": {"name": "r²SCAN+U (U = 5.4 eV on Eu) linear response, with a classical Monte Carlo", "program": "The DFT code and UppASD 6.0.2", "known_error": "In our tests on seven compounds of Eu that r²SCAN makes ferromagnetic metals, its model ordered at 0.6 to 4.4 times the measured temperature, and found a lower order than ferromagnetism in the six that are really antiferromagnets."}, "notes": ["These values belong to the calculated collinear order, which may well not be the real one, and another order would have others.", "The spins are turned slightly, with all the electrons free to relax, and the energy is mapped on E = −Σ J e·e over pairs of unit vectors, so a positive J favours parallel spins.", "The response is on a k-mesh of 324 points, with 162 empty bands and a smearing of 0.1 eV.", "The model leaves out anisotropy, which can hold a collinear order against a small gain.", "The Curie–Weiss temperature is much rougher than an ordering temperature, and can have the wrong sign where couplings compete.", "A coupling's neighbours are the number of such pairs that an atom of its first site has, on average.", "An element's sites are numbered as they come in the structure.", "The remaining notes are on the crystal's structure and ground state.", "r²SCAN puts Eu's filled 4f levels too high, which narrows the gap of a compound of divalent Eu or closes it, and its volume can be 5% too small.", "r²SCAN can choose the wrong magnetic order in a metal."], "caution": "Some of these results are doubtful; see the notes after them.", "values": {"curie_weiss_temperature_K": 115, "model_keeps_the_order": false, "mean_spins_with_what_they_induce_μB": {"Eu1": 7.16, "Eu2": 7.19, "Eu3": 7.32}}, "structure": {"cell": {"a": 9.116, "c": 17.274}, "sites": [["Eu", "3a", 0, 0, 0], ["Eu", "6c", 0, 0, 0.2037], ["Eu", "18f", 0.0126, 0.2573, 0.5937], ["Pd", "18f", 0.0227, 0.6082, 0.5657]], "relaxed_in": "r²SCAN", "starting_structure": "a measured one from the Crystallography Open Database"}, "ground_state": {"method": "r²SCAN", "program": "dft", "energy_above_hull_meV_per_atom": 0, "magnetic_order": "ferromagnetic"}, "notes_on_the_results": {"notes": ["In this calculation it is a metal.", "All of one atom's couplings add up to: Eu1 +16.5, Eu2 +15.2, Eu3 +36.3 meV. The model fades them out between 7 and 14 Å, and each sum is of the faded ones, though the chief couplings are given whole. Couplings that aren't listed change these sums markedly.", "Cooled in UppASD, the model ends in a spiral with a period of about 14 Å, 4.2 meV per spin below this order. That gain is 22.2% of the cooled state's energy. In that state the Eu3–Eu3 pairs at 3.97 Å that are parallel in this order have a mean cosine of +0.72, and the Eu2–Eu3 pairs at 7.12 Å that are parallel in this order have a mean cosine of −0.15.", "In a classical Monte Carlo (UppASD) the cooled state orders at 63 K, against 171 K in mean field. Since that state isn't the collinear order that was calculated, neither of its temperatures is given as a value. Couplings from small turns may not hold so far from the calculated order, so they suggest only that turning some spins would lower it.", "The remaining notes are on the crystal's structure and ground state.", "Learned potentials relaxed some other structures of this formula and put them higher, and DFT didn't calculate them, so one may still be lower."]}, "run_times": {"this_property": ["r²SCAN+U single point (15 atoms, 50 k-points, spin-polarised, light settings): 26 s on 4 vCPUs (AMD EPYC).", "r²SCAN+U single point with exchange couplings (15 atoms, 324 k-points, spin-polarised): 1.9 h on 32 vCPUs (AMD EPYC).", "UppASD, classical Heisenberg Monte Carlo temperature scan with the model's ground state (9 spins and 1,098 couplings per cell, supercells of some thousands of spins): 1.9 min on 16 vCPUs (AMD EPYC).", "Together these used 60 vCPU-hours."]}}